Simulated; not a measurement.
{"formula": "LaTaON2", "space_group": "Fmmm", "property": "vacancy", "of": {"defect": "La vacancy", "charge": 0}, "method": {"name": "r²SCAN supercell, relaxed in a fixed cell", "program": "dft", "known_error": "In 25 pure metals the vacancy's energy was 0.3 eV from the measured one on average and up to 1.1 eV off, and five vacancies other than O's in compounds with a gap were 0.2 to 1.1 eV too low; no alloy or metallic compound was checked, and of magnetic compounds only two oxides, whose O vacancies were 0.3 and 0.9 eV too high."}, "notes": ["It is in a supercell of 80 atoms that repeats every 11.3 Å.", "In the compound the chemical potential of La is at most its element's, and wherever it is lower, the vacancy costs less by as much.", "Only the neutral defect was calculated, though in a crystal with a gap a charged one may cost less.", "The values leave out spin–orbit coupling."], "caution": "Some of these results are doubtful; see the notes after them.", "structure": {"cell": {"a": 7.911, "b": 8.031, "c": 8.268}, "sites": [["La", "8i", 0, 0, 0.2459], ["Ta", "8e", 0.25, 0.25, 0], ["O", "8h", 0, 0.3103, 0], ["N", "8f", 0.25, 0.25, 0.25], ["N", "8g", 0.1901, 0, 0]], "relaxed_in": "r²SCAN", "starting_structure": "a calculated one from the Materials Project"}, "values": {"formation_energy_with_its_atom_put_in_its_element_eV": 8.12, "the_same_with_no_atom_moved_eV": 9.97, "element_as": "double hcp La (space group P6_3/mmc)", "change_of_net_moment_muB": null}, "ground_state": {"method": "r²SCAN", "program": "dft", "energy_above_hull_meV_per_atom": 50, "magnetic_order": "none"}, "notes_on_the_results": {"notes": ["Another defect let the crystal relax to a form that is 4 meV per atom lower, so the crystal is unstable at 0 K.", "Relaxing moves the nearest atoms: 6 N by 0.21 Å outwards on average; 2 O by 0.04 Å outwards.", "It has no moment in this cell, where both spins share an odd number of electrons equally, though a lone vacancy would have at least one unpaired. A state with 0.9 μB lies 0.01 eV lower in this cell. It was set aside, since it lies higher once each has its estimated correction for band filling. That estimate is rough for such a vacancy, so its moment is unsure. The crystal's gap in r²SCAN is 0.99 eV, and the vacancy leaves 3.0 holes in the valence band or near it. Electrons or holes crowd the band of so small a cell, and an estimate of that, 0.66 eV, has been taken off the energy. Even so, the vacancy's energy can lie 0.5 eV from a lone one's.", "Many real oxides, nitrides and halides trap a hole on one or two anions beside a cation's vacancy, and a functional without exact exchange tends to spread it. So such a vacancy's empty levels may lie much deeper in the gap, and nothing here shows that it is a shallow acceptor.", "The vacancy is set against the supercell relaxed without it, which lies 0.07 eV under the undistorted crystal. A learned potential (PET-OMat) finds the crystal itself ready to distort, as DFT does, so DFT started from the undistorted crystal. There was no general search for other minima, and one may be lower. Eight further starting structures for DFT had a new bond between two of the vacancy's anions, or one anion moved into the empty site. Those gave no clearly lower form. Also relaxed: the same site from a starting structure with an anion in the empty site, at the same energy, but 0.66 eV lower without our estimates for crowded bands (its largest move is N's 1.42 Å and its shortest new contact is N–N at 1.33 Å); the same site from a starting structure with an anion in the empty site, 0.41 eV higher, but 0.26 eV lower without our estimates for crowded bands (its largest move is N's 1.42 Å and its shortest new contact is N–N at 1.35 Å); the same site from a starting structure with bonded anions, 2.47 eV higher (its largest move is O's 1.60 Å and its shortest new contact is N–O at 1.37 Å); the same site from a starting structure with bonded anions, 2.69 eV higher; the same site from a starting structure with bonded anions, 2.74 eV higher.", "The remaining notes are on the crystal's structure and ground state.", "The crystal's relaxation began in space group C2/m with 10 atoms in the primitive cell, and ended within 0.03 Å of the higher symmetry of space group Fmmm.", "The crystal lies 50 meV per atom above another structure of this formula, one from OQMD in space group P1.", "At its size, the gap in r²SCAN is typically 20 to 40% too narrow, by our tests, and can be under half the real one."]}, "run_times": {"this_property": ["The learned potential PET-OMat, relaxations of a supercell with a vacancy (79 atoms, 1 defect position): 72 s on 16 vCPUs (Intel Xeon).", "r²SCAN relaxation in a fixed cell, 18 runs (8 k-points): from 30 s (80 atoms, 5 steps) to 2.8 min (79 atoms, spin-polarised, 13 steps) on 16 vCPUs (AMD EPYC), summing to 30 min.", "r²SCAN single point, 22 runs: from 23 s (79 atoms, 8 k-points) to 78 s (79 atoms, 16 k-points, spin-polarised) on 16 vCPUs (AMD EPYC), summing to 17 min.", "r²SCAN single point, 2 runs (10 atoms): 7 s (64 k-points) and 9 s (128 k-points) on 4 vCPUs (AMD EPYC).", "r²SCAN single point, 2 runs (79 atoms, 8 k-points, spin-polarised): 3.0 to 3.5 min each on 4 vCPUs (Intel Xeon).", "Together these used 13 vCPU-hours.", "Its runs, timed or not, include those on the perfect crystal, but not any shared ones behind its element's energy."]}}